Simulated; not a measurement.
{"series": "Responses to fields and strains: Zn0.67Mg0.33O with 2 X on cation sites, in a cell of 48 formula units, stress-free", "what_changes": "the element X", "about": "These values are gathered from the members' own records, and the series may have further members that aren't given here. A pair of members is compared in the methods that have both. The methods disagree on it if two put it in opposite orders, each by more than any stated margin, and it's otherwise too close to tell if one is within that margin. Signs are counted likewise. A percentage is null where the mean size is within the margin. Agreement between methods doesn't show that they're right.", "quantities": [{"quantity": "the wurtzite phase's static permittivity along c", "methods_and_checks": ["DFT, for one domain at 0 K, from structures that the learned potential PET-MAD proposed. Each functional has its own relaxations. Against measurements, the static permittivity of stress-free cells in r²SCAN+rVV10 had errors of +12 to +18% (2 values) in ZnO and its alloys."], "members": [{"member": "Be", "r²SCAN+rVV10": 8.23, "r²SCAN": 8.33, "PBEsol": 8.98, "LDA": 8.45, "HSE06": 8.11}, {"member": "Ca", "r²SCAN+rVV10": 8.37, "r²SCAN": 8.45, "PBEsol": 9.11, "LDA": 8.61, "HSE06": 8.19}, {"member": "Sr", "r²SCAN+rVV10": 8.47, "r²SCAN": 8.56, "PBEsol": 9.24, "LDA": 8.73, "HSE06": 8.29}], "agreement": {"margin": 0.05, "all methods": {"on_each_member's_sign": {"agree": 3, "disagree": 0}, "on_each_pair's_order": {"agree": 3, "disagree": 0}}, "r²SCAN against r²SCAN+rVV10": {"on_each_member's_sign": {"agree": 3, "disagree": 0}, "on_each_pair's_order": {"agree": 3, "disagree": 0}, "mean_difference": 0.09, "mean_absolute_difference_as_percent_of_the_mean_size": 1.1, "mean_absolute_difference_in_changes_between_members_as_percent_of_their_mean_size": 8.3}, "PBEsol against r²SCAN+rVV10": {"on_each_member's_sign": {"agree": 3, "disagree": 0}, "on_each_pair's_order": {"agree": 3, "disagree": 0}, "mean_difference": 0.753, "mean_absolute_difference_as_percent_of_the_mean_size": 9.0, "mean_absolute_difference_in_changes_between_members_as_percent_of_their_mean_size": 12.5}, "LDA against r²SCAN+rVV10": {"on_each_member's_sign": {"agree": 3, "disagree": 0}, "on_each_pair's_order": {"agree": 3, "disagree": 0}, "mean_difference": 0.24, "mean_absolute_difference_as_percent_of_the_mean_size": 2.9, "mean_absolute_difference_in_changes_between_members_as_percent_of_their_mean_size": 16.7}, "HSE06 against r²SCAN+rVV10": {"on_each_member's_sign": {"agree": 3, "disagree": 0}, "on_each_pair's_order": {"agree": 3, "disagree": 0}, "mean_difference": -0.16, "mean_absolute_difference_as_percent_of_the_mean_size": 1.9, "mean_absolute_difference_in_changes_between_members_as_percent_of_their_mean_size": 25.0}}}, {"quantity": "the wurtzite phase's e33, in C/m²", "methods_and_checks": ["DFT, for one domain at 0 K, from structures that the learned potential PET-MAD proposed. Each functional has its own relaxations. Against measurements, the constants e of stress-free cells in r²SCAN+rVV10 had errors of +9 to +43% (3 values) in ZnO and its alloys."], "members": [{"member": "Be", "r²SCAN+rVV10": 1.44, "r²SCAN": 1.38, "PBEsol": 1.37, "LDA": 1.44, "HSE06": 1.31}, {"member": "Ca", "r²SCAN+rVV10": 1.56, "r²SCAN": 1.48, "PBEsol": 1.47, "LDA": 1.55, "HSE06": 1.4}, {"member": "Sr", "r²SCAN+rVV10": 1.51, "r²SCAN": 1.44, "PBEsol": 1.45, "LDA": 1.53, "HSE06": 1.36}], "agreement": {"margin": 0.015, "all methods": {"on_each_member's_sign": {"agree": 3, "disagree": 0}, "on_each_pair's_order": {"agree": 3, "disagree": 0}}, "r²SCAN against r²SCAN+rVV10": {"on_each_member's_sign": {"agree": 3, "disagree": 0}, "on_each_pair's_order": {"agree": 3, "disagree": 0}, "mean_difference": -0.07, "mean_absolute_difference_as_percent_of_the_mean_size": 4.7, "mean_absolute_difference_in_changes_between_members_as_percent_of_their_mean_size": 16.7}, "PBEsol against r²SCAN+rVV10": {"on_each_member's_sign": {"agree": 3, "disagree": 0}, "on_each_pair's_order": {"agree": 3, "disagree": 0}, "mean_difference": -0.0733, "mean_absolute_difference_as_percent_of_the_mean_size": 4.9, "mean_absolute_difference_in_changes_between_members_as_percent_of_their_mean_size": 25.0}, "LDA against r²SCAN+rVV10": {"on_each_member's_sign": {"agree": 3, "disagree": 0}, "on_each_pair's_order": {"agree": 3, "disagree": 0}, "mean_difference": 0.00333, "mean_absolute_difference_as_percent_of_the_mean_size": 0.7, "mean_absolute_difference_in_changes_between_members_as_percent_of_their_mean_size": 25.0}, "HSE06 against r²SCAN+rVV10": {"on_each_member's_sign": {"agree": 3, "disagree": 0}, "on_each_pair's_order": {"agree": 3, "disagree": 0}, "mean_difference": -0.147, "mean_absolute_difference_as_percent_of_the_mean_size": 9.8, "mean_absolute_difference_in_changes_between_members_as_percent_of_their_mean_size": 25.0}}}, {"quantity": "the wurtzite phase's d33 with its plane clamped, in pm/V", "methods_and_checks": ["DFT, for one domain at 0 K, from structures that the learned potential PET-MAD proposed. Each functional has its own relaxations. Against measurements, the constants d of stress-free cells in r²SCAN+rVV10 had errors of +71 to +122% (2 values) in ZnO and its alloys."], "members": [{"member": "Be", "r²SCAN+rVV10": 7.14, "r²SCAN": 6.85, "PBEsol": 7.05, "LDA": 6.82, "HSE06": 6.47}, {"member": "Ca", "r²SCAN+rVV10": 8.78, "r²SCAN": 8.28, "PBEsol": 8.52, "LDA": 8.37, "HSE06": 7.7}, {"member": "Sr", "r²SCAN+rVV10": 8.45, "r²SCAN": 8.03, "PBEsol": 8.41, "LDA": 8.19, "HSE06": 7.51}], "agreement": {"margin": 0.05, "all methods": {"on_each_member's_sign": {"agree": 3, "disagree": 0}, "on_each_pair's_order": {"agree": 3, "disagree": 0}}, "r²SCAN against r²SCAN+rVV10": {"on_each_member's_sign": {"agree": 3, "disagree": 0}, "on_each_pair's_order": {"agree": 3, "disagree": 0}, "mean_difference": -0.403, "mean_absolute_difference_as_percent_of_the_mean_size": 5.0, "mean_absolute_difference_in_changes_between_members_as_percent_of_their_mean_size": 12.8}, "PBEsol against r²SCAN+rVV10": {"on_each_member's_sign": {"agree": 3, "disagree": 0}, "on_each_pair's_order": {"agree": 3, "disagree": 0}, "mean_difference": -0.13, "mean_absolute_difference_as_percent_of_the_mean_size": 1.6, "mean_absolute_difference_in_changes_between_members_as_percent_of_their_mean_size": 13.4}, "LDA against r²SCAN+rVV10": {"on_each_member's_sign": {"agree": 3, "disagree": 0}, "on_each_pair's_order": {"agree": 3, "disagree": 0}, "mean_difference": -0.33, "mean_absolute_difference_as_percent_of_the_mean_size": 4.1, "mean_absolute_difference_in_changes_between_members_as_percent_of_their_mean_size": 9.1}, "HSE06 against r²SCAN+rVV10": {"on_each_member's_sign": {"agree": 3, "disagree": 0}, "on_each_pair's_order": {"agree": 3, "disagree": 0}, "mean_difference": -0.897, "mean_absolute_difference_as_percent_of_the_mean_size": 11.0, "mean_absolute_difference_in_changes_between_members_as_percent_of_their_mean_size": 25.0}}}, {"quantity": "the wurtzite phase's thickness coupling kt², in %", "methods_and_checks": ["DFT, for one domain at 0 K, from structures that the learned potential PET-MAD proposed. Each functional has its own relaxations. This quantity wasn't checked against measurements in ZnO."], "members": [{"member": "Be", "r²SCAN+rVV10": 12.4, "r²SCAN": 11.4, "PBEsol": 10.9, "LDA": 11.6, "HSE06": 10.5}, {"member": "Ca", "r²SCAN+rVV10": 15.6, "r²SCAN": 14.1, "PBEsol": 13.4, "LDA": 14.6, "HSE06": 12.9}, {"member": "Sr", "r²SCAN+rVV10": 14.6, "r²SCAN": 13.3, "PBEsol": 13.0, "LDA": 13.9, "HSE06": 12.2}], "agreement": {"margin": 0.15, "all methods": {"on_each_member's_sign": {"agree": 3, "disagree": 0}, "on_each_pair's_order": {"agree": 3, "disagree": 0}}, "r²SCAN against r²SCAN+rVV10": {"on_each_member's_sign": {"agree": 3, "disagree": 0}, "on_each_pair's_order": {"agree": 3, "disagree": 0}, "mean_difference": -1.27, "mean_absolute_difference_as_percent_of_the_mean_size": 8.9, "mean_absolute_difference_in_changes_between_members_as_percent_of_their_mean_size": 15.6}, "PBEsol against r²SCAN+rVV10": {"on_each_member's_sign": {"agree": 3, "disagree": 0}, "on_each_pair's_order": {"agree": 3, "disagree": 0}, "mean_difference": -1.77, "mean_absolute_difference_as_percent_of_the_mean_size": 12.4, "mean_absolute_difference_in_changes_between_members_as_percent_of_their_mean_size": 21.9}, "LDA against r²SCAN+rVV10": {"on_each_member's_sign": {"agree": 3, "disagree": 0}, "on_each_pair's_order": {"agree": 3, "disagree": 0}, "mean_difference": -0.833, "mean_absolute_difference_as_percent_of_the_mean_size": 5.9, "mean_absolute_difference_in_changes_between_members_as_percent_of_their_mean_size": 9.4}, "HSE06 against r²SCAN+rVV10": {"on_each_member's_sign": {"agree": 3, "disagree": 0}, "on_each_pair's_order": {"agree": 3, "disagree": 0}, "mean_difference": -2.33, "mean_absolute_difference_as_percent_of_the_mean_size": 16.4, "mean_absolute_difference_in_changes_between_members_as_percent_of_their_mean_size": 25.0}}}, {"quantity": "the wurtzite phase's C33, in GPa", "methods_and_checks": ["DFT, for one domain at 0 K, from structures that the learned potential PET-MAD proposed. Each functional has its own relaxations. Against measurements, the stiffness of stress-free cells in r²SCAN+rVV10 had errors of −19 to +14% (5 values) in ZnO and its alloys."], "members": [{"member": "Be", "r²SCAN+rVV10": 202.0, "r²SCAN": 201.0, "PBEsol": 194.0, "LDA": 211.0, "HSE06": 202.0}, {"member": "Ca", "r²SCAN+rVV10": 177.0, "r²SCAN": 179.0, "PBEsol": 173.0, "LDA": 186.0, "HSE06": 181.0}, {"member": "Sr", "r²SCAN+rVV10": 179.0, "r²SCAN": 180.0, "PBEsol": 172.0, "LDA": 187.0, "HSE06": 182.0}], "agreement": {"margin": 1.5, "all methods": {"on_each_member's_sign": {"agree": 3, "disagree": 0}, "on_each_pair's_order": {"agree": 2, "disagree": 0, "too_close_to_tell": 1}}, "r²SCAN against r²SCAN+rVV10": {"on_each_member's_sign": {"agree": 3, "disagree": 0}, "on_each_pair's_order": {"agree": 2, "disagree": 0, "too_close_to_tell": 1}, "mean_difference": 0.667, "mean_absolute_difference_as_percent_of_the_mean_size": 0.7, "mean_absolute_difference_in_changes_between_members_as_percent_of_their_mean_size": 12.0}, "PBEsol against r²SCAN+rVV10": {"on_each_member's_sign": {"agree": 3, "disagree": 0}, "on_each_pair's_order": {"agree": 2, "disagree": 0, "too_close_to_tell": 1}, "mean_difference": -6.33, "mean_absolute_difference_as_percent_of_the_mean_size": 3.4, "mean_absolute_difference_in_changes_between_members_as_percent_of_their_mean_size": 16.0}, "LDA against r²SCAN+rVV10": {"on_each_member's_sign": {"agree": 3, "disagree": 0}, "on_each_pair's_order": {"agree": 2, "disagree": 0, "too_close_to_tell": 1}, "mean_difference": 8.67, "mean_absolute_difference_as_percent_of_the_mean_size": 4.7, "mean_absolute_difference_in_changes_between_members_as_percent_of_their_mean_size": 4.0}, "HSE06 against r²SCAN+rVV10": {"on_each_member's_sign": {"agree": 3, "disagree": 0}, "on_each_pair's_order": {"agree": 2, "disagree": 0, "too_close_to_tell": 1}, "mean_difference": 2.33, "mean_absolute_difference_as_percent_of_the_mean_size": 1.3, "mean_absolute_difference_in_changes_between_members_as_percent_of_their_mean_size": 16.0}}}]}